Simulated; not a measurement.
{"formula": "Ba4Ag3Ge20", "space_group": "Pm-3n", "property": "sound speeds, the Debye temperature, and rough estimates of the thermal conductivity", "method": {"name": "Christoffel's equation for sound, starting from the crystal as relaxed in vdW-DF2", "program": "VASP 6.6.1", "run_in": "vdW-DF2", "by_quantity": ["Debye temperature, longitudinal speed of sound, transverse speed of sound: vdW-DF2, from the elastic constants"], "in_general": "The elastic constants, from strained cells in the ground state's own method, give the speeds and the Debye temperature. Cahill's model gives the conductivity of a glass, and Slack's formula a rough one for the crystal, with no scattering calculated and the anharmonicity guessed from Poisson's ratio. In our test on 51 measured crystals, with r²SCAN's elastic constants, Slack's was typically off by a factor of 2.6, either way. The ground state's own program gives the stresses. Our own scripts fit the elastic constants to them, and apply the published formulas."}, "caution": "Some of these results are doubtful; see the notes after them.", "structure": {"cell": {"a": 11.428}, "sites": [["Ba", "2a", 0, 0, 0], ["Ba", "6c", 0.25, 0, 0.5], ["Ag", "6d", 0.25, 0.5, 0], ["Ge", "16i", 0.1828, 0.1828, 0.1828], ["Ge", "24k", 0, 0.1143, 0.3077]], "relaxed_in": "vdW-DF2", "starting_structure": "a calculated one from the Materials Project"}, "values": {"longitudinal_sound_speed_of_a_polycrystal_in_km/s": 3.24, "shear_sound_speed_of_a_polycrystal_in_km/s": 1.54, "Debye_mean_of_the_sound_speeds_in_km/s": 1.73, "highest_sound_speed_in_any_direction_in_km/s": 3.33, "lowest_sound_speed_in_any_direction_in_km/s": 1.36, "acoustic_impedance_of_a_polycrystal_in_MRayl": 16.8, "Debye_temperature_from_the_elastic_constants_in_K": 170, "least_lattice_thermal_conductivity_at_300_K_by_Cahill's_model_in_W/(m_K)": 0.37, "lattice_thermal_conductivity_at_300_K_by_Slack's_formula_in_W/(m_K)": null}, "notes_on_the_results": {"notes": ["Sound, from the elastic constants by VASP's vdW-DF2: in a polycrystal 3.24 km/s lengthwise and 1.54 in shear, from a bulk modulus of 38.0 GPa, a shear modulus of 12.3 GPa and a density of 5.18 g/cm³. Its acoustic impedance is 16.8 MRayl.", "The three waves' speeds in km/s are 3.13, 1.67 and 1.67 along a. Over all directions they range from 1.36 to 3.33.", "Debye temperature: 170 K, from a mean speed of 1.73 km/s, which is over the single crystal's directions and weights the slowest waves most.", "Cahill's model gives 0.37 W/(m K) at 300 K for the conductivity that its lattice would have as a glass, which is roughly the least that it could have.", "In vdW-DF2 it is a metal, whose electrons carry and scatter heat, so Slack's estimate is left out.", "A strain moves atoms by up to 0.20 Å, so a constant may depend on the strain's size."]}, "run_times": {"this_calculation": ["The learned potential PET-OMat, finite-difference Hessian to precondition DFT's relaxation, 3 runs (54 atoms): 9 to 18 s each on 4 vCPUs (AMD EPYC), summing to 44 s.", "VASP, vdW-DF2 relaxation in a fixed cell for the elastic constants, 3 runs (54 atoms, 5×5×5 k-mesh): from 43 min (3 steps) to 7.0 h (8 steps) on 32 vCPUs (AMD EPYC), summing to 13 h.", "VASP, vdW-DF2 single point for the elastic constants (54 atoms, 5×5×5 k-mesh): 18 min on 32 vCPUs (AMD EPYC).", "Together these used 426 vCPU-hours."]}}